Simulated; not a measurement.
{"formula": "Bi2In2Se5", "space_group": "P-3m1", "property": "Bader charges", "method": {"name": "r²SCAN+rVV10, with Bader's analysis of the density", "program": "our DFT code", "known_error": "In our tests on over 100 crystals, our DFT code's and VASP's mean charges of an element differed by 0.01 e in the median, and by about 0.3 e at most, in perchlorates, where our DFT code's match a calculation with all the electrons."}, "notes": ["Sites are numbered by element in the order of the structure's list, and are given only where an element's atoms differ by 0.05 e or more.", "A Bader charge is not an oxidation state: in a salt it's usually smaller, and in an alloy it also counts how the atoms share the space.", "Our own script averages the atoms' charges, and gives any maximum of the density on a bond between two like atoms of a non-metal or metalloid to those atoms.", "Electrons between the atoms, as in an electride, count as an atom's unless the density has a maximum there.", "The values leave out spin–orbit coupling."], "values": {"mean_charges_e": {"Bi": 1.07, "In": 0.92, "Se": -0.8}, "charges_of_unlike_sites_e": {"Se1": -0.87, "Se2": -0.65, "Se3": -0.91}, "mean_basin_volumes_Å3": {"Bi": 24.6, "In": 20.5, "Se": 30.8}}, "structure": {"cell": {"a": 4.157, "c": 16.326}, "sites": [["Bi", "2c", 0, 0, 0.322], ["In", "2d", "1/3", "2/3", 0.1005], ["Se", "1a", 0, 0, 0], ["Se", "2d", "1/3", "2/3", 0.4157], ["Se", "2d", "1/3", "2/3", 0.799]], "relaxed_in": "r²SCAN+rVV10", "starting_structure": "a calculated one from the Alexandria database"}, "ground_state": {"method": "r²SCAN+rVV10", "program": "our DFT code", "energy_above_hull_meV_per_atom": 59, "magnetic_order": "none"}, "notes_on_the_results": {"notes": ["The remaining notes are on the crystal's structure and ground state.", "Spin–orbit coupling takes the ground state's density of states at the Fermi level from 0.16 to 0.22 per eV per atom."]}, "run_times": {"this_property": ["Our DFT code, r²SCAN+rVV10 single point with Bader charges (9 atoms, 441 k-points): 12 s on 16 vCPUs (AMD EPYC)."]}}